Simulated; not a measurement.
{"formula": "Bi2NiGaO6", "space_group": "R3", "property": "surface energy and band edges", "of": {"face": "(1 0 -1 1)", "terminations": ["O, with Ni at 0.72 Å beneath it as cut", "O, with Bi at 0.26 Å, O at 0.54 Å and Ga at 1.27 Å beneath it as cut"]}, "method": {"name": "r²SCAN on a slab", "program": "dft"}, "notes": ["The cut breaks 11.2 Bi–O (2.27 to 2.42 Å), 7.5 Ni–O (2.03 to 2.09 Å) and 3.7 Ga–O (2.08 Å) bonds per nm², for the two new faces together.", "The slab's two sides differ, so its energy and stress are their means, and any pair of numbers is in the order of the terminations.", "The slab is bare and stoichiometric. A learned potential (PET-OMat) chose its cut and starting positions, from which r²SCAN relaxed it, with its middle held.", "The values leave out spin–orbit coupling.", "The remaining notes are on the crystal's structure and ground state.", "r²SCAN can choose the wrong magnetic order, or give one to a crystal that really has none."], "caution": "Some of these results are doubtful; see the notes after them.", "values": {"mean_surface_energy_J_per_m2": null, "ionisation_energy_eV": null, "electron_affinity_eV": null}, "structure": {"cell": {"a": 5.503, "c": 13.821}, "sites": [["Bi", "3a", 0, 0, 0], ["Bi", "3a", 0, 0, 0.4949], ["Ni", "3a", 0, 0, 0.2182], ["Ga", "3a", 0, 0, 0.7198], ["O", "9b", 0.0888, 0.7317, 0.2872], ["O", "9b", 0.1003, 0.3481, 0.7852]], "relaxed_in": "r²SCAN", "starting_structure": "a calculated one from the Alexandria database", "slab": {"atoms": 60, "thickness_A": 27.0, "surface_cell": {"a": 5.5, "b": 5.59, "gamma": 119.4}}}, "ground_state": {"method": "r²SCAN", "program": "dft", "energy_above_hull_meV_per_atom": 93, "magnetic_order": "antiferromagnetic", "kind_of_order_is_decided_in_this_method": false}, "notes_on_the_results": {"notes": ["The slab, or the cell that it's set against, may not have kept the crystal's state of spins and orbitals. More than 3.5 Å below the face, neighbouring atoms move 0.8 Å against each other as the slab relaxes, so it may no longer be a piece of this crystal. So its figures are unreliable, and none is given as a value.", "In r²SCAN+U (U = 2.4 eV on Ni) the crystal has a gap of 0.39 eV. Here it's relaxed and cut without the U, which our slabs keep only for closed shells, or for magnets with a clear gap. The slab's d or f electrons may still have settled in other orbitals than the crystal's, which isn't checked directly.", "The remaining notes are on the crystal's structure and ground state.", "The magnetic order is undecided, since the states that were compared may fill their orbitals differently.", "In its magnetic order, a distortion shifts atoms by up to 0.01 Å, which is averaged out in the structure that is given.", "Without a U, the gap in r²SCAN of a compound with moments on an open d shell can be several times too narrow."], "on_the_method": {"known_error": "None applies, since it gives no value."}}, "run_times": {"this_property": ["The learned potential PET-OMat, first guess at the structure, which DFT may not use (20 atoms): 11 s on 4 vCPUs (AMD EPYC).", "The learned potential PET-OMat, screening and relaxations of candidate slabs, 4 runs: from 86 s (at most 96 atoms, 1 face) to 5.8 min (at most 200 atoms, 3 faces) on 16 vCPUs (AMD EPYC), summing to 15 min.", "r²SCAN single point, 29 runs (spin-polarised): from 40 s (20 atoms, 162 k-points) to 28 min (120 atoms, 18 k-points, cell with vacuum) on 16 vCPUs, summing to 4.1 h.", "r²SCAN single point, 2 runs (120 atoms, 60 k-points, spin-polarised, cell with vacuum): 8.4 to 21 min each on 32 vCPUs.", "r²SCAN relaxation in a fixed cell, 14 runs (spin-polarised, cell with vacuum): from 3.0 min (40 atoms, 16 k-points, 13 steps) to 61 min (60 atoms, 49 k-points, 26 steps) on 16 vCPUs, summing to 3.5 h.", "r²SCAN relaxation in a fixed cell (120 atoms, 28 k-points, spin-polarised, cell with vacuum, 15 steps): 26 min on 32 vCPUs (Intel Xeon).", "r²SCAN single point with band energies, 3 runs (spin-polarised): from 13 s (20 atoms, 32 k-points, bands at 1 k-point) to 18 min (100 atoms, 60 k-points, bands at 22 k-points, cell with vacuum) on 16 vCPUs (Intel Xeon), summing to 19 min.", "HSE06 single point with band energies, 2 runs (20 atoms, 32 k-points, bands at 3 k-points, spin-polarised): 2.5 to 3.9 min each on 16 vCPUs (Intel Xeon).", "PBEsol+U single point, 2 runs (20 atoms, 12 k-points, spin-polarised): 13 to 17 s each on 4 vCPUs (Intel Xeon).", "PBEsol+U search for the lowest filling of the orbitals (20 atoms, 12 k-points, spin-polarised, light settings): 21 s on 4 vCPUs (Intel Xeon).", "HSE06 single point, 3 runs (60 atoms, spin-polarised, cell with vacuum): from 12 min (8 k-points) to 30 min (12 k-points) on 16 vCPUs (Intel Xeon), summing to 69 min.", "Together these used 179 vCPU-hours.", "These runs were for 5 cuts of its faces together."]}}